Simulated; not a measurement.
{"formula": "Nb5MnRu6", "space_group": "Immm", "property": "orbital make-up of the electronic states", "method": {"name": "r²SCAN, with Löwdin's projections of the states", "program": "our DFT code", "known_error": "In our tests on 61 crystals, our DFT code and VASP agreed within 0.05 eV on a centre and 1 point on a share nine times in ten, but another choice of orbitals often changes a share by 10 to 60% of itself, and typically moves a centre by 0.1 eV, or by 0.3 for an early metal's d and 0.7 for a metal's p."}, "notes": ["Our DFT code projects the states on free atoms' orbitals, made orthogonal by Löwdin's method, and our own script averages over energy, so counts and shares are approximate.", "A shell's centre is the mean energy of the middle 80% of its filled states, over all its element's atoms, and its marks are the means around their 10% and 90% points. Its count includes its share of the bonds, so a formally empty shell has one too.", "Energies are from the Fermi level, and states are counted down to −12 eV, or −17 for Nb 4d. A shell may have gaps between its marks, so its centre is a mean and needn't be a level. Weight in a distant band can pull a mark far out, and the centre too.", "Densities of states are of both spins, and are converged to about 5%, except beside narrow peaks and in dips. Those at the Fermi level are averaged over about 0.1 eV, so beside a steep edge they take in its tail.", "The rest of the states lies in shells that aren't named, such as most elements' outer s, or in no orbital, as between the atoms. Most metals' empty p shells aren't projected on, so their neighbours' counts and shares take in part of that weight.", "The remaining notes are on the crystal's structure and ground state.", "r²SCAN can give a metal moments that are too large, or that the real one lacks, and can choose the wrong order."], "structure": {"cell": {"a": 4.396, "b": 6.427, "c": 13.136}, "sites": [["Nb", "2a", 0, 0, 0], ["Nb", "4i", 0, 0, 0.3357], ["Nb", "4j", 0.5, 0, 0.1577], ["Mn", "2d", 0.5, 0, 0.5], ["Ru", "4h", 0, 0.2407, 0.5], ["Ru", "8l", 0, 0.2557, 0.17]], "relaxed_in": "r²SCAN", "starting_structure": "a calculated one from the Alexandria database"}, "values": {"filled_shells": {"Nb 4d": {"electrons_per_atom": 4.0, "centre_eV": -3.41, "lower_mark_eV": -5.3, "upper_mark_eV": -0.8}, "Mn 3d": {"electrons_per_atom": 5.5, "centre_eV": -3.15, "lower_mark_eV": -4.9, "upper_mark_eV": -1.2}, "Ru 4d": {"electrons_per_atom": 7.3, "centre_eV": -3.31, "lower_mark_eV": -5.1, "upper_mark_eV": -1.4}}, "states_at_the_fermi_level_per_eV_per_atom": 0.59, "mean_states_per_eV_per_atom_in_ranges_from_the_fermi_level": {"−1.5 to 0 eV": 0.53, "−0.3 to 0 eV": 0.54, "0 to 0.3 eV": 0.88, "0 to 1.5 eV": 1.31}, "shares_at_the_fermi_level_percent": {"Nb 4d": 49, "Ru 4d": 40, "Mn 3d": 2, "the rest": 9}, "states_at_the_fermi_level_per_eV_per_atom_of_its_element": {"Nb 4d": 0.69, "Mn 3d": 0.14, "Ru 4d": 0.47}}, "ground_state": {"method": "r²SCAN", "program": "our DFT code", "energy_above_hull_meV_per_atom": 20, "magnetic_order": "antiferromagnetic"}, "notes_on_the_results": {"notes": ["Within 1.5 eV of the Fermi level the density of states, per eV and atom and averaged over about 0.1 eV, is highest (1.73) at +0.65 eV. Within 1.5 eV of the Fermi level it is lowest (0.33) at −0.60 eV."]}, "run_times": {"this_property": ["Our DFT code, r²SCAN single point with density of states (24 atoms, 144 k-points, 750-point k-mesh for the density of states, spin-polarised): 2.0 min on 16 vCPUs (AMD EPYC)."]}}